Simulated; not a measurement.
{"formula": "CrCoSi", "space_group": "Pnma", "property": "effective masses", "method": {"name": "r²SCAN without spin–orbit coupling or phonons, as the bare bands' conductivity masses, averaged over each edge's carriers at 300 K", "program": "The DFT code and BoltzTraP2 26.3.1", "known_error": "We have no test on magnets or on bands as narrow as its electrons', whose masses depend strongly on the functional, and whose real carriers often hop as small polarons."}, "notes": ["A carrier's mass is the harmonic mean over directions.", "The distance to the next band is the least at one k-point, among the states within 0.1 eV of the edge.", "The moments are held in their order, which a real crystal may have lost at 300 K. Another order, even of nearly the same energy, can halve or double a heavy mass.", "Coordinates of k are in the reciprocal axes of the conventional cell.", "The remaining notes are on the crystal's structure and ground state.", "In an intermetallic compound, boride, carbide or silicide of a transition metal, the gap in r²SCAN can be too wide as well as too narrow.", "r²SCAN can choose the wrong magnetic order, or give one to a crystal that really has none."], "caution": "Some of these results are doubtful; see the notes after them.", "structure": {"cell": {"a": 5.824, "b": 3.672, "c": 6.71}, "sites": [["Cr", "4c", 0.0205, 0.25, 0.1838], ["Co", "4c", 0.1485, 0.25, 0.5598], ["Si", "4c", 0.2715, 0.25, 0.877]], "relaxed_in": "r²SCAN", "starting_structure": "a calculated one from the Materials Project"}, "values": {"electron_mass_mₑ": 4.0, "electron_masses_by_direction_mₑ": {"along c": 3.1, "along b": 3.5, "along a": 7.7}, "electron_density_of_states_mass_mₑ": 6.8, "effective_density_of_conduction_states_at_300_K_per_cm3": 4.4e+20, "conduction_bottom_at": "near k = (0.19, 0, 0)", "distance_to_the_next_conduction_band_of_its_spin_eV": 0.02, "hole_mass_mₑ": 2.6, "hole_masses_by_direction_mₑ": {"along b": 2.0, "along c": 2.6, "along a": 3.5}, "hole_density_of_states_mass_mₑ": 4.3, "effective_density_of_valence_states_at_300_K_per_cm3": 2.2e+20, "valence_top_at": "near k = (0.5, 0.05, 0.02)", "distance_to_the_next_valence_band_of_its_spin_eV": 0.07}, "ground_state": {"method": "r²SCAN", "program": "dft", "energy_above_hull_meV_per_atom": 0, "magnetic_order": "antiferromagnetic"}, "notes_on_the_results": {"notes": ["HSE06 puts the conduction bottom near k = (0.17, 0.5, 0.33), so the electrons' masses may differ from these.", "HSE06 puts the valence top at Γ, so the holes' masses may differ from these.", "The real crystal may be a metal, without these band edges."]}, "run_times": {"this_property": ["r²SCAN single point with band energies, 6 runs (12 atoms, 280 k-points, spin-polarised): from 18 s (bands at 62 k-points) to 38 s (bands at 320 k-points) on 16 vCPUs (AMD EPYC), summing to 3.0 min.", "r²SCAN single point with band energies (12 atoms, 280 k-points, bands at 2 k-points, spin-polarised): 39 s on 4 vCPUs (AMD EPYC).", "BoltzTraP2, band interpolation and Boltzmann transport (12 atoms, 16 bands, 630 irreducible k-points): 44 s on 4 vCPUs (AMD EPYC).", "Together these used 54 vCPU-minutes."]}}